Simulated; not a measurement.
{"formula": "Mo12CoSi3", "space_group": "Pmmm", "property": "magnetic ground state among collinear orders", "method": {"name": "r²SCAN", "program": "dft", "known_error": "On metals of V to Ni other than oxides and halides in our tests, it told rightly whether a magnet has a net moment or is an antiferromagnet in 82 of 96, made strong magnets' net moments 14% too large on average, and gave moments to 13 of 22 that have no magnetic order. Its competing phases and elements may have used any of our builds. Put on one zero, their energies agreed within 0.13 meV per atom in nine of ten, but about one magnetic run in fifty ended in another state."}, "notes": ["The moments are spins alone, and a site's is that within a sphere whose radius is about 0.4 of its atom's shortest bond.", "A label such as Mo5 counts that element's sites, in the structure's order.", "r²SCAN puts the magnetic metals Cr, Fe and Co too low in energy beside many of their compounds, so one that has been made can seem unstable, most of all where that element is among its competing phases.", "Plain r²SCAN's moments in the antiferromagnetic metals that we tested were about right where the measured ones are large, but 1 to 2 μB too high where those are about 2 μB or less. Plain r²SCAN also gives moments, small or large, to many metals that have no magnetic order."], "caution": "Some of these results are doubtful; see the notes after them.", "structure": {"cell": {"a": 4.892, "b": 4.875, "c": 9.761}, "sites": [["Mo", "2i", 0.248, 0, 0], ["Mo", "2j", 0.2511, 0, 0.5], ["Mo", "2r", 0, 0.5, 0.1259], ["Mo", "2r", 0, 0.5, 0.3751], ["Mo", "4v", 0.5, 0.2485, 0.2484], ["Co", "1f", 0.5, 0.5, 0], ["Si", "1h", 0.5, 0.5, 0.5], ["Si", "2q", 0, 0, 0.2494]], "relaxed_in": "r²SCAN", "starting_structure": "a calculated one, made by putting other elements into a structure from the Materials Project or the Crystallography Open Database and relaxing it with the learned potential PET-OMat"}, "values": {"magnetic_order": "antiferromagnetic", "kind_of_order_is_decided_in_this_method": true, "net_moment_μB_per_formula_unit": 0.0, "site_moments_μB": {"Mo5": [0.04, -0.04], "Co": [1.64, -1.64]}, "list_of_orders": [{"order": "spins opposed in all of the Co–Co pairs at 4.88 Å and none at 9.76 Å", "energy_meV_per_magnetic_atom": -32}, {"order": "the ground state's order (spins opposed in all of the Co–Co pairs at 4.88 Å and all at 9.76 Å)", "energy_meV_per_magnetic_atom": -22}, {"order": "spins opposed in half of the Co–Co pairs at 4.88 Å and none at 9.76 Å", "energy_meV_per_magnetic_atom": -16.2}, {"order": "spins opposed in none of the Co–Co pairs at 4.88 Å and all at 9.76 Å", "energy_meV_per_magnetic_atom": -9.1}, {"order": "parallel spins", "energy_meV_per_magnetic_atom": 0}]}, "ground_state": {"method": "r²SCAN", "program": "dft", "energy_above_hull_meV_per_atom": 25}, "notes_on_the_results": {"notes": ["By their coarse meshes of k-points, the list's energies can be several meV off.", "Spins are opposed in all of the Co–Co pairs at 4.88 Å and in all at 4.89 Å. The spins form alternating (111) layers, 3.3 Å apart.", "This is the lowest state found from nine collinear starts. The list's distances and energies, per Co, are from rougher runs with fewer k-points, on the structure relaxed from parallel spins. With the two compared states relaxed and with the full k-points, this state lies 21 meV per Co below parallel spins. The order that is lowest in the list ends 0.6 meV per Co above this one. The list leaves out further states, from −5.3 up."]}}